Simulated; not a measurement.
{"formula": "Ta2VB6", "space_group": "P6/mmm", "property": "Bader charges", "method": {"name": "r²SCAN, with Bader's analysis of the density", "program": "our DFT code", "known_error": "In our tests on over 100 crystals, our DFT code's and VASP's mean charges of an element differed by 0.01 e in the median, and by about 0.3 e at most, in perchlorates, where our DFT code's match a calculation with all the electrons."}, "notes": ["Sites are numbered by element in the order of the structure's list, and are given only where an element's atoms differ by 0.05 e or more.", "A Bader charge is not an oxidation state: in a salt it's usually smaller, and in an alloy it also counts how the atoms share the space.", "Our own script averages the atoms' charges, and gives any maximum of the density on a bond between two like atoms of a non-metal or metalloid to those atoms.", "Electrons between the atoms, as in an electride, count as an atom's unless the density has a maximum there.", "The values leave out spin–orbit coupling."], "caution": "The crystal's structure or ground state is in some doubt; see the notes after the results.", "values": {"mean_charges_e": {"Ta": 1.54, "V": 1.29, "B": -0.73}, "charges_of_unlike_sites_e": {"B1": -0.76, "B2": -0.71}, "mean_basin_volumes_Å3": {"Ta": 11.2, "V": 8.2, "B": 7.9}}, "structure": {"cell": {"a": 3.06, "c": 9.638}, "sites": [["Ta", "2e", 0, 0, 0.3274], ["V", "1a", 0, 0, 0], ["B", "2d", "1/3", "2/3", 0.5], ["B", "4h", "1/3", "2/3", 0.1551]], "relaxed_in": "r²SCAN", "starting_structure": "a calculated one, made by putting other elements into a structure from the Materials Project or the Crystallography Open Database and relaxing it with the learned potential PET-OMat"}, "ground_state": {"method": "r²SCAN", "program": "our DFT code", "energy_above_hull_meV_per_atom": 48, "magnetic_order": "antiferromagnetic", "kind_of_order_is_decided_in_this_method": false}, "notes_on_the_results": {"notes": ["The remaining notes are on the crystal's structure and ground state.", "Another structure of this formula, one from Alexandria in space group P6/mmm too but with its atoms arranged differently, lies 5 meV per atom below the crystal.", "The magnetic order is undecided, since the lowest states are too close to rank with confidence. Only some starts reach its moments, and DFT often gives such a metal moments that the real one lacks, so this one's may not be real."]}, "run_times": {"this_property": ["Our DFT code, r²SCAN single point with Bader charges (18 atoms, 900 k-points, spin-polarised): 36 s on 16 vCPUs (AMD EPYC)."]}}